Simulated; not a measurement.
{"formula": "PdS2", "space_group": "C2/m", "property": "lattice thermal conductivity", "of": {"temperature_K": 300}, "method": {"name": "the phonons' Boltzmann equation with three-phonon, four-phonon and isotope scattering, and wave-like tunnelling between branches, on forces from r²SCAN+rVV10", "program": "The DFT code, phono3py 4.13 and FourPhonon 1.3, with our own scripts for the force constants", "known_error": "In our test of r²SCAN+rVV10 near 300 K on 14 crystals of layers or chains, and none of molecules, it was typically a factor of 1.4 from the measured value, and mostly too high."}, "notes": ["The conductivity is a mean over directions, for the perfect lattice as it is at 0 K, whether or not that survives to this temperature.", "The force constants were fitted to the forces in 158 randomly displaced supercells, without the long-range forces of Born charges, for which the crystal's gap in r²SCAN+rVV10 is too narrow.", "Across weak bonds the value is the least sure: in three layered crystals, other random supercells moved it by 11 to 24%, and the ratio of the best direction to the worst by up to 37%.", "The strongest bonds set the cubic forces' share, which says little of a loosely held atom.", "The carriers' medians are weighted by the heat that each mode carries, and that of the free path needn't be the product of the other two. These medians follow whichever modes still carry the heat, so more scattering can raise them.", "The carriers' speed along a direction is only its part that way, and the figures that name no direction are of the mean.", "Branches are counted from the lowest at each wavevector.", "The phonons' mesh has 1,170 wavevectors, and a listed mode's share of the heat is that of all its equivalent wavevectors together. The modes nearest Γ also stand for the longer waves that the mesh misses, so their shares, and those of the lowest frequencies, depend on the mesh.", "Tunnelling between branches is in the conductivity, and is left out of the shares of the heat and of the medians.", "The grains' walls are taken to scatter every phonon. The values by axis within one grain include tunnelling.", "An element's sites are numbered in the order in which the structure lists them.", "Wavevectors q are in the reciprocal axes of the conventional cell."], "caution": "Some of these results are doubtful; see the notes after them.", "structure": {"cell": {"a": 22.375, "b": 3.468, "c": 4.369, "beta": 92.12}, "sites": [["Pd", "2a", 0, 0, 0], ["Pd", "4i", 0.3317, 0, 0.4786], ["S", "4i", 0.1375, 0, 0.8437], ["S", "4i", 0.2013, 0, 0.2077], ["S", "4i", 0.4685, 0, 0.6698]], "relaxed_in": "r²SCAN+rVV10", "starting_structure": "a calculated one from the Alexandria database"}, "values": {"conductivity_W_per_m_K": 17, "conductivity_by_axis_W_per_m_K": {"a": 1.1, "b": 35, "c": 14}, "isotopically_pure_conductivity_W_per_m_K": 17, "conductivity_in_100_nm_grains_W_per_m_K": 11, "conductivity_by_axis_within_one_100_nm_grain_W_per_m_K": {"a": 0.68, "b": 23, "c": 8.9}, "frequency_below_which_heat_is_carried_in_100_nm_grains_cm-1": {"50%": 83, "90%": 157}, "percent_of_heat_by_the_lowest_three_branches_in_100_nm_grains": 24, "lattice_thermal_diffusivity_mm2_per_s": 8.6, "isochoric_heat_capacity_MJ_per_m3_K": 1.95, "heat_carriers": {"median_free_path_nm": 43, "median_speed_km_per_s": 2.6, "median_lifetime_ps": 13, "percent_of_heat_capacity_that_carries_half_the_heat": 4.7}, "heat_carriers_along_the_best_direction": {"median_speed_km_per_s": 2.5, "median_lifetime_ps": 12, "percent_of_heat_capacity_that_carries_half_the_heat": 3.6}, "heat_carriers_along_the_worst_direction": {"median_speed_km_per_s": 1.2, "median_lifetime_ps": 35, "percent_of_heat_capacity_that_carries_half_the_heat": 0.16}, "frequency_below_which_heat_is_carried_cm-1": {"50%": 74, "90%": 145}, "percent_of_heat_by_frequency_cm-1": {"0 to 20": 4, "20 to 40": 17, "40 to 60": 15, "60 to 80": 21, "80 to 100": 13, "100 to 120": 12, "120 to 140": 6, "140 to 160": 5, "160 to 180": 2, "over 180": 4}, "percent_of_heat_by_branch": {"1": 8, "2": 13, "3": 10, "4": 18, "5": 12, "6": 9, "7 to 27": 31}, "modes_that_carry_the_most_heat": [{"branch": 2, "at": "q = (0, 1/15, 1/13)", "equivalent_wavevectors": 4, "frequency_cm-1": 25, "speed_km_per_s": 3.0, "lifetime_ps": 200, "percent_of_heat": 1.9}, {"branch": 4, "at": "q = (0, 0, 1/13)", "equivalent_wavevectors": 2, "frequency_cm-1": 29, "speed_km_per_s": 4.8, "lifetime_ps": 120, "percent_of_heat": 1.7}, {"branch": 3, "at": "q = (0, 1/15, 0)", "equivalent_wavevectors": 2, "frequency_cm-1": 35, "speed_km_per_s": 5.3, "lifetime_ps": 80, "percent_of_heat": 1.5}, {"branch": 3, "at": "q = (1/3, 1/15, 0)", "equivalent_wavevectors": 4, "frequency_cm-1": 36, "speed_km_per_s": 4.3, "lifetime_ps": 44, "percent_of_heat": 0.9}, {"branch": 2, "at": "q = (1/3, 1/15, −1/13)", "equivalent_wavevectors": 4, "frequency_cm-1": 25, "speed_km_per_s": 2.9, "lifetime_ps": 110, "percent_of_heat": 0.8}, {"branch": 2, "at": "q = (1/3, 1/15, 1/13)", "equivalent_wavevectors": 4, "frequency_cm-1": 27, "speed_km_per_s": 2.9, "lifetime_ps": 110, "percent_of_heat": 0.8}, {"branch": 2, "at": "q = (1/3, 1/15, 0)", "equivalent_wavevectors": 4, "frequency_cm-1": 24, "speed_km_per_s": 3.4, "lifetime_ps": 60, "percent_of_heat": 0.7}, {"branch": 2, "at": "q = (0, 0, 1/13)", "equivalent_wavevectors": 2, "frequency_cm-1": 20, "speed_km_per_s": 3.3, "lifetime_ps": 110, "percent_of_heat": 0.7}], "heat_capacity_weighted_anharmonic_linewidth_percent_of_frequency": 0.81, "cubic_forces_at_classical_thermal_displacements_percent_of_harmonic": 19, "four_phonon_percent_of_heat_carrying_phonons_scattering": 11, "tunnelling_percent_of_conductivity": 1}, "ground_state": {"method": "r²SCAN+rVV10", "program": "dft", "energy_above_hull_meV_per_atom": 57, "magnetic_order": "none"}, "notes_on_the_results": {"notes": ["The conductivity would be 21% higher without four-phonon scattering, and 22% lower in the relaxation-time approximation.", "Our own correction for the longest sound waves, which phono3py's mesh samples poorly, gives 6% of the conductivity.", "By the fitted force constants, the lowest optical mode at Γ is 14 cm⁻¹, moving the atoms mostly along b, with 64% of its kinetic energy on Pd (43% on Pd1 and 21% on Pd2) and 36% on S (24% on S3); and the lowest mode of the waves that double the cell, at the zone-boundary point q = (1, 0, 0), is 9 cm⁻¹, moving the atoms mostly along b, with 63% of its kinetic energy on Pd (32% on Pd1 and 32% on Pd2) and 37% on S (18% on S3). Under 40 cm⁻¹ the fit can be off by tens of cm⁻¹, and can hide a weak instability. A mode can be low because its atoms are heavy, so these shares needn't show which atom is held most loosely.", "In its harmonic spectrum, by frozen waves, a mode at Γ or on the zone's boundary is too soft, beside the calculation's noise, to be sure of its frequency or that it's real.", "The remaining notes are on the crystal's structure and ground state.", "The crystal lies 57 meV per atom above another structure of this formula, a measured one (COD 2310589) in space group Pbca.", "In r²SCAN+rVV10, a gap as narrow as this crystal's is often half the real one, or less."]}, "run_times": {"this_property": ["Drawing of randomly displaced supercells: 1 s on 4 vCPUs (AMD EPYC).", "r²SCAN+rVV10 single point, 162 runs: from 8 s (27 atoms, 28 k-points) to 37 s (45 atoms, 42 k-points) on 16 vCPUs (AMD EPYC), summing to 51 min.", "phono3py and FourPhonon, phonon Boltzmann transport with three-phonon scattering and randomly sampled four-phonon processes, after a fit of force constants to given forces (9 atoms, 1,170 three-phonon q-points): 18 min on 16 vCPUs (AMD EPYC).", "Together these used 18 vCPU-hours."]}}